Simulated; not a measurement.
{"formula": "Zn2In2S5", "space_group": "R3m", "property": "relaxed structure and ground state", "method": {"name": "AM05", "program": "VASP 6.6.1", "in_general": "The crystal is relaxed with density functional theory in VASP, a plane-wave PAW code, using AM05, a GGA functional, with spin. DFT starts from a learned potential's guess (PET-MAD or PET-OMat) where that lies near the starting structure, and from the starting structure too where the guess goes far. A few collinear magnetic orders are tried wherever a moment survives, and the relaxation keeps the starting symmetry unless such an order lowers it. All this is at 0 K, for perfectly ordered crystals, without zero-point energy, spin–orbit coupling, a Hubbard U or long-range dispersion forces. VASP gives the energies, forces and stresses, and our own optimiser moves the atoms and the cell, with the stress corrected for the finite cutoff."}, "values": {"volume_Å3_per_atom": 21.85, "density_g_per_cm3": 4.4, "band_gap_eV": 0.09, "least_direct_gap_eV": 0.09, "magnetic_order": "none"}, "structure": {"cell": {"a": 3.866, "c": 45.582}, "sites": [["Zn", "3a", 0, 0, 0], ["Zn", "3a", 0, 0, 0.1697], ["In", "3a", 0, 0, 0.4067], ["In", "3a", 0, 0, 0.5854], ["S", "3a", 0, 0, 0.0962], ["S", "3a", 0, 0, 0.2238], ["S", "3a", 0, 0, 0.352], ["S", "3a", 0, 0, 0.4892], ["S", "3a", 0, 0, 0.9511]], "relaxed_in": "AM05", "starting_structure": "a calculated one from the Materials Project", "before_relaxation": {"space_group": "R3m", "cell": {"a": 3.922, "c": 46.897}, "sites": [["Zn", "3a", 0, 0, 0], ["Zn", "3a", 0, 0, 0.1711], ["In", "3a", 0, 0, 0.4051], ["In", "3a", 0, 0, 0.5868], ["S", "3a", 0, 0, 0.094], ["S", "3a", 0, 0, 0.2259], ["S", "3a", 0, 0, 0.3517], ["S", "3a", 0, 0, 0.4911], ["S", "3a", 0, 0, 0.9521]]}}, "notes_on_the_results": {"notes": ["Relaxed Zn₂In₂S₅: space group R3m, 9 atoms in the primitive cell, 21.85 Å³ per atom, 4.40 g/cm³", "Neighbours: Zn1 and Zn2 have 4 S at 2.23 to 2.47 Å [ZnS₄ tetrahedron, angles 106 to 113°]. In1 has 4 S (3 at 2.46 and 1 at 2.49 Å) [InS₄ tetrahedron, angles 103 to 115°]. In2 has 6 S (3 at 2.58 and 3 at 2.68 Å) [InS₆ octahedron, angles 85 to 97°]. S1 has 3 In at 2.46 Å. S2 and S5 have 1 Zn at 2.23 to 2.47 Å and 3 In at 2.58 to 2.68 Å. S3 has 3 Zn at 2.39 Å and 1 In at 2.49 Å. S4 has 3 Zn at 2.32 Å. The shortest Zn–Zn distance is 3.87 Å and In–In 3.87 Å.", "The strongest bonds, judged by their lengths, form layers, and the shortest contact between those is Zn–S at 3.35 Å.", "Elemental S couldn't be calculated in AM05, so there is no formation energy.", "Magnetism: no moments survive from a start with parallel spins.", "Band gap (AM05): 0.09 eV, direct, at Γ. The valence bands are as high at the zone-boundary point k = (0, 0, 1.5), to within 0.01 eV. Here k is in the reciprocal axes of the conventional cell."]}, "run_times": {"this_calculation": ["VASP, AM05 single point, 2 runs (9 atoms): 27 s (25 k-points, spin-polarised, light settings) and 53 s (128 k-points) on 16 vCPUs.", "The learned potential PET-OMat, finite-difference Hessian to precondition DFT's relaxation, 3 runs (9 atoms): 12 to 13 s each on 4 vCPUs (AMD EPYC), summing to 37 s.", "VASP, AM05 relaxation, 3 runs (9 atoms): from 93 s (121 k-points, 3 steps) to 6.5 min (121 k-points, 5 steps) on 16 vCPUs, summing to 12 min.", "VASP, AM05 single point with band energies (9 atoms, 256 k-points, bands at 101 k-points): 2.8 min on 16 vCPUs (AMD EPYC).", "Together these used 4.3 vCPU-hours."]}}